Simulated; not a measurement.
{"formula": "Yb2Sn", "space_group": "P6_3/mmc", "property": "relaxed structure and formation energy", "method": {"name": "r²SCAN", "program": "dft", "known_error": "On alloys and other crystals with few anions or none in our tests, it missed measured formation enthalpies by 0.05 eV per atom and volumes by 1.5% on average."}, "notes": ["A learned potential took the relaxation's first steps, and DFT finished it. No distortion of lower symmetry was looked for, except any that an order of spins or orbitals brings, so the crystal may be unstable against one.", "The hull is built from a list of measured and predicted phases of these elements, in the same method. Most of those were relaxed by a learned potential and then loosely by DFT, which in a few left the potential's cell as it was.", "The states at the Fermi level are averaged over about 0.1 eV.", "A label such as Yb1 counts that element's sites, in the structure's order.", "The formation energy is relative to fcc Yb and grey Sn.", "r²SCAN binds trivalent Yb too weakly, by about 0.6 eV for each Yb atom beyond its usual error, and divalent YbCl₂ by 0.4, in our tests against measurement. It also puts Yb's filled 4f levels too high, which narrows the gap of a compound of divalent Yb or closes it. r²SCAN puts grey tin, the reference for Sn, about 0.1 eV per atom too far below white tin, the metal (against the real difference in Mehl et al., arXiv:2010.07168). So a metal's formation energy can be about 0.1 eV too high for each Sn atom, as our fit to measured intermetallics also finds, with a wide scatter. That changes its energy above the hull only where elemental Sn is a competing phase."], "caution": "Some of these results are doubtful; see the notes after them.", "values": {"formation_energy_eV_per_atom": -0.73, "energy_above_hull_meV_per_atom": 0, "cohesive_energy_eV_per_atom": 3.17, "band_gap_eV": 0.0, "states_at_fermi_level_per_eV_per_atom": 0.73, "unenhanced_sommerfeld_coefficient_mJ_per_K2_per_mol_of_atoms": 1.73, "density_g_per_cm3": 9.19, "volume_Å3_per_atom": 28.0, "magnetic_order": "none", "formation_energy_with_spin_orbit_eV_per_atom": -0.722, "band_gap_with_spin_orbit_eV": 0.0, "states_at_fermi_level_with_spin_orbit_per_eV_per_atom": null, "dimensions_of_bonding": 3, "is_polar": false, "nearest_neighbours_Å": {"Yb–Sn": 3.07, "Yb–Yb": 3.42}, "neighbours": {"Yb1": "8 Yb (2 at 3.42 and 6 at 3.52 Å) and 6 Sn at 3.52 Å", "Yb2": "5 Sn (3 at 3.07 and 2 at 3.42 Å) and 6 Yb at 3.52 Å", "Sn": "11 Yb (3 at 3.07, 2 at 3.42 and 6 at 3.52 Å)"}, "lowest_mixture_of_other_formulas": [{"formula": "Yb5Sn3", "space_group": "I4/mcm", "share_of_atoms": 0.667, "formation_energy_eV_per_atom": -0.736, "structure_is_from": "the Materials Project"}, {"formula": "Yb3Sn", "space_group": "Pm-3m", "share_of_atoms": 0.333, "formation_energy_eV_per_atom": -0.551, "structure_is_by_analogy": true}], "energy_above_that_mixture_meV_per_atom": -55}, "measured": ["Measured at an unlisted temperature: a = 5.371 Å and c = 7.063 Å (Palenzona and Cirafici, Journal of the Less-Common Metals 46, 321, 1976; COD 1527908). The relaxed volume is 4.8% smaller.", "Measured: volume 29.41 Å³/atom (diffraction)."], "structure": {"cell": {"a": 5.323, "c": 6.847}, "sites": [["Yb", "2a", 0, 0, 0], ["Yb", "2c", "1/3", "2/3", 0.25], ["Sn", "2d", "1/3", "2/3", 0.75]], "relaxed_in": "r²SCAN", "before_relaxation": {"source": "a measured one from the Crystallography Open Database", "space_group": "P6_3/mmc", "cell": {"a": 5.371, "c": 7.063}, "sites": [["Yb", "2a", 0, 0, 0], ["Yb", "2c", "1/3", "2/3", 0.25], ["Sn", "2d", "1/3", "2/3", 0.75]]}}, "notes_on_the_results": {"notes": ["One compound that might be among its lowest competing phases, Yb₅Sn₃ (from the Materials Project, space group P6_3/mcm, with 16 atoms in its primitive cell), went uncalculated, so the energy above the hull may be too low.", "The values with spin–orbit coupling rest on a further run, with no atom moved. All the others leave it out. The states vary steeply with energy near the Fermi level, so their average can be far from the density at that level itself.", "Learned potentials relaxed some other structures of this formula and put them higher, and DFT didn't calculate them, so one may still be lower. The nearest are in space groups Pnma and Fm-3m, and are estimated to lie about 10 and 120 meV per atom higher.", "The relaxed crystal is itself among the listed phases, one from the Materials Project, and the Materials Project or the COD lists a sample in its space group.", "No lower state came from starting with parallel spins."]}, "run_times": {"relaxation_and_ground_state": ["r²SCAN single point, 5 runs (6 atoms): from 9 s (245 k-points, light settings) to 76 s (245 k-points, spin-polarised, light settings) on 4 vCPUs (AMD EPYC), summing to 2.9 min.", "r²SCAN relaxation (6 atoms, 294 k-points, 6 steps): 65 s on 4 vCPUs (AMD EPYC).", "r²SCAN single point with band energies (6 atoms, 384 k-points, bands at 132 k-points): 31 s on 4 vCPUs (AMD EPYC).", "r²SCAN single point with density of states (6 atoms, 180 k-points, 1,440-point k-mesh for the density of states): 20 s on 4 vCPUs (AMD EPYC).", "r²SCAN+SOC single point with density of states (6 atoms, 180 k-points, 1,440-point k-mesh for the density of states): 77 s on 16 vCPUs (AMD EPYC).", "Together these used 40 vCPU-minutes."]}}